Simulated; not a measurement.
{"formula": "VCoSn", "space_group": "F-43m", "property": "infrared spectrum", "method": {"name": "r²SCAN, from the harmonic vibrations at Γ and the Born charges", "program": "dft", "known_error": "In our tests of r²SCAN on 200 measured infrared and Raman lines of 41 crystals, half of the frequencies were within 1.6% and nine in ten within 7%, soft ones worst, but no intensity was compared with a measurement."}, "notes": ["By symmetry, the optical modes are 2T2, seen in both Raman and infrared spectra.", "The lines are at their harmonic, transverse frequencies. Stability away from Γ wasn't calculated. Intensities are areas, averaged over directions and for a mole of the formula as it's written. A relative one has the largest as 100. Only the main shares of the kinetic energy are given.", "The values leave out spin–orbit coupling.", "The remaining notes are on the crystal's structure and ground state.", "r²SCAN puts the magnetic metals Cr, Fe and Co too low in energy beside many of their compounds, so one that has been made can seem unstable, most of all where that element is among its competing phases.", "In an intermetallic compound, boride, carbide or silicide of a transition metal, the gap in r²SCAN can be too wide as well as too narrow."], "structure": {"cell": {"a": 5.762}, "sites": [["V", "4a", 0, 0, 0], ["Co", "4c", 0.25, 0.25, 0.25], ["Sn", "4b", 0.5, 0.5, 0.5]], "relaxed_in": "r²SCAN", "starting_structure": "a calculated one from the Alexandria database"}, "values": {"infrared_active_lines": 2, "strongest_line_cm-1": 266, "its_intensity_km_per_mol": 2619, "total_intensity_km_per_mol": 3172, "highest_polar_longitudinal_frequency_cm-1": 330, "lines": [{"frequency_cm-1": 227, "symmetry": "T2", "relative_intensity": 21, "raman_active": true, "kinetic_energy": "V 70%, Sn 30%"}, {"frequency_cm-1": 266, "symmetry": "T2", "relative_intensity": 100, "raman_active": true, "kinetic_energy": "Co 74%, Sn 18%"}]}, "ground_state": {"method": "r²SCAN", "program": "dft", "energy_above_hull_meV_per_atom": 11, "magnetic_order": "none"}, "notes_on_the_results": {"notes": ["The Born charges, as means over directions and each element's atoms, are 4.47 for V, −6.26 for Co and 1.80 for Sn. A flat surface's strongest phonon polariton, at which the permittivity is −1, lies at 328 cm⁻¹."]}, "run_times": {"this_property": ["r²SCAN DFPT Γ-point phonons, permittivity and Born charges with their ground state (3 atoms, 8×8×8 k-mesh, further k-points of its own for the field's response): 20 s on 4 vCPUs (AMD EPYC)."]}}